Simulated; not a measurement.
{"formula": "Fe5Sn", "space_group": "P-3m1", "property": "magnetic moments under pressure", "method": {"name": "r²SCAN, from cells of slightly less and more volume with the shape and atoms relaxed, at 0 K", "program": "dft", "known_error": "In our tests of r²SCAN on three strongly magnetic metals, the net moment's fall with pressure was within 12% of the measured one in two of them, but three times too small in YFe₂, and in 29 crystals whose d ln m/d ln V was 1 or more, another meta-GGA found no magnetic order in half, and typically differed by a factor of two in the rest."}, "notes": ["The values leave out spin–orbit coupling.", "The remaining notes are on the crystal's structure and ground state.", "r²SCAN puts the magnetic metals Cr, Fe and Co too low in energy beside many of their compounds, so one that has been made can seem unstable, most of all where that element is among its competing phases. r²SCAN puts grey tin, the reference for Sn, about 0.1 eV per atom too far below white tin, the metal (against the real difference in Mehl et al., arXiv:2010.07168). So a metal's formation energy can be about 0.1 eV too high for each Sn atom, as our fit to measured intermetallics also finds, with a wide scatter. That changes its energy above the hull only where elemental Sn is a competing phase.", "r²SCAN can give a metal moments that are too large, or that the real one lacks, and can choose the wrong order."], "structure": {"cell": {"a": 4.176, "c": 5.222}, "sites": [["Fe", "1a", 0, 0, 0], ["Fe", "2d", "1/3", "2/3", 0.1717], ["Fe", "2d", "1/3", "2/3", 0.7068], ["Sn", "1b", 0, 0, 0.5]], "relaxed_in": "r²SCAN", "starting_structure": "a calculated one from the Alexandria database"}, "values": {"log_moment_slope_with_log_volume": 0.65, "hydrostatic_bulk_modulus_GPa": 142}, "ground_state": {"method": "r²SCAN", "program": "dft", "energy_above_hull_meV_per_atom": 49, "magnetic_order": "ferromagnetic"}, "notes_on_the_results": {"notes": ["With 2% less and more volume (steps of 0.02 in ln V), and the shape and atoms relaxed, in the same magnetic order, the pressure changes by +3.03 and −2.67 GPa, which is a bulk modulus of 142 GPa. Each 1% of volume changes a by 0.32% and c by 0.37%.", "The integral of the spin density's size, which is 2.43 μB per atom, changes by −1.28% when squeezed and by +1.33% when stretched, so d ln m/d ln V is 0.65. The net moment changes by −0.156 and +0.172 μB per formula unit."]}, "run_times": {"this_property": ["r²SCAN relaxation in a fixed cell, 7 runs (6 atoms, 1,152 k-points, spin-polarised): from 12 s (3 steps) to 18 s (4 steps) on 16 vCPUs (AMD EPYC), summing to 1.7 min."]}}